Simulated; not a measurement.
{"formula": "C14H14CdN4S2", "space_group": "P2_1/c", "property": "orbital make-up of the electronic states", "method": {"name": "r²SCAN+rVV10, with Löwdin's projections of the states", "program": "our DFT code", "known_error": "In our tests on 61 crystals, our DFT code and VASP agreed within 0.05 eV on a centre and 1 point on a share nine times in ten, but another choice of orbitals often changes a share by 10 to 60% of itself, and typically moves a centre by 0.1 eV, or by 0.3 for an early metal's d and 0.7 for a metal's p."}, "notes": ["Our DFT code projects the states on free atoms' orbitals, made orthogonal by Löwdin's method, and our own script averages over energy, so counts and shares are approximate.", "A shell's centre is the mean energy of the middle 80% of its filled states, over all its element's atoms, and its marks are the means around their 10% and 90% points. Its count includes its share of the bonds, so a formally empty shell has one too.", "What a shell has below the lowest energy that is counted, as in the 2s bands of N, O and F, is left out, so its count can be short.", "In our tests against measurement (in arXiv:1505.05245 and arXiv:2007.11150), r²SCAN put the d states of Zn and Cd 1.6 to 3.2 eV too high.", "Energies are from the valence-band top, and states are counted down to −12 eV, or −17 for Cd 4d. A shell may have gaps between its marks, so its centre is a mean and needn't be a level. Weight in a distant band can pull a mark far out, and the centre too.", "The shares of the highest filled and the lowest empty state are means over any states that are degenerate with them. Those within 0.3 eV can differ, since a flatter band nearby can outweigh that state.", "The rest of the states lies in shells that aren't named, such as most elements' outer s, or in no orbital, as between the atoms. Most metals' empty p shells aren't projected on, so their neighbours' counts and shares take in part of that weight.", "The remaining notes are on the crystal's structure and ground state.", "The gap in r²SCAN+rVV10 is typically 20 to 30% too narrow, by our tests."], "values": {"filled_shells": {"Cd 4d": {"electrons_per_atom": 10.0, "centre_eV": -7.31, "lower_mark_eV": -8.1, "upper_mark_eV": -5.7}, "C 2p": {"electrons_per_atom": 2.8, "centre_eV": -4.63, "lower_mark_eV": -9.2, "upper_mark_eV": -1.0}, "N 2p": {"electrons_per_atom": 3.9, "centre_eV": -4.81, "lower_mark_eV": -8.5, "upper_mark_eV": -0.8}, "H 1s": {"electrons_per_atom": 0.6, "centre_eV": -6.16, "lower_mark_eV": -9.7, "upper_mark_eV": -3.2}, "S 3p": {"electrons_per_atom": 4.4, "centre_eV": -2.42, "lower_mark_eV": -6.4, "upper_mark_eV": -0.7}}, "shares_within_0.3_eV_of_the_valence_band_top_percent": {"C 2p": 53, "N 2p": 26, "S 3p": 14, "Cd 4d": 2, "H 1s": 1, "the rest": 3}, "shares_within_0.3_eV_of_the_conduction_band_bottom_percent": {"C 2p": 77, "N 2p": 3, "H 1s": 2, "S 3p": 1, "the rest": 17}, "shares_of_the_highest_filled_state_percent": {"C 2p": 51, "N 2p": 27, "S 3p": 17, "Cd 4d": 2, "the rest": 3}, "shares_of_the_lowest_empty_state_percent": {"C 2p": 65, "N 2p": 3, "H 1s": 2, "S 3p": 1, "the rest": 28}}, "structure": {"cell": {"a": 10.998, "b": 5.756, "c": 12.876, "beta": 101.73}, "sites": [["Cd", "2a", 0, 0, 0], ["C", "4e", 0.0886, -0.0054, 0.4031], ["C", "4e", 0.2656, 0.239, 0.7148], ["C", "4e", 0.2717, 0.0914, 0.1386], ["C", "4e", 0.347, 0.0518, 0.7261], ["C", "4e", 0.3583, 0.1115, 0.0737], ["C", "4e", 0.434, 0.0307, 0.6617], ["C", "4e", 0.4389, 0.2004, 0.5856], ["N", "4e", 0.0862, 0.1782, 0.4417], ["N", "4e", 0.1849, 0.5933, 0.6226], ["H", "4e", 0.156, 0.6376, 0.6905], ["H", "4e", 0.1977, 0.2541, 0.765], ["H", "4e", 0.2196, 0.7381, 0.5941], ["H", "4e", 0.3428, 0.5784, 0.2862], ["H", "4e", 0.3606, -0.0188, 0.0132], ["H", "4e", 0.4978, 0.6148, 0.172], ["H", "4e", 0.5063, 0.1866, 0.5351], ["S", "4e", 0.0949, 0.7378, 0.3501]], "relaxed_in": "r²SCAN+rVV10", "starting_structure": "a measured one from the Crystallography Open Database"}, "ground_state": {"method": "r²SCAN+rVV10", "program": "our DFT code", "energy_above_hull_meV_per_atom": 196, "magnetic_order": "none"}, "notes_on_the_results": {"notes": ["The remaining notes are on the crystal's structure and ground state.", "Its volume ends 5% smaller than in the measured structure from which it began. The calculation leaves out thermal and zero-point expansion."]}, "run_times": {"this_property": ["Our DFT code, r²SCAN+rVV10 single point with density of states (70 atoms, 45 k-points, 300-point k-mesh for the density of states): 2.5 min on 16 vCPUs (AMD EPYC)."]}}